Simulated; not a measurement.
{"material": "amorphous As₁₂Ge₈S₈₀", "nominal_atomic_percent": {"As": 12.0, "Ge": 8.0, "S": 80.0}, "how_its_cells_were_made": "A learned potential (a NEP) cooled 6 melts of about 100 atoms (starting temperature 1200 K) at 0.7 K/ps, under 0.3 GPa, and another, PET-MAD, annealed them. VASP, in r²SCAN+rVV10 without spin, then relaxed each glass's atoms and volume at 0 K. The melts were cooled under a load, which was chosen to bring six trial glasses near their measured densities. So fast a quench leaves more disorder than a real glass has, and the composition may really crystallise or unmix.", "cell": "Number 3 of 6. One cell's values scatter about the glass's.", "atoms_in_the_cell": {"As": 12, "Ge": 8, "S": 80}, "structure": {"method": "A learned potential's quench, last relaxed in r²SCAN+rVV10 by our DFT code.", "cubic_cell_side_angstrom": 13.922, "positions_angstrom": {"As": [[5.35, 10.64, 5.36], [2.02, 0.36, 7.27], [9.46, 3.9, 11.14], [13.67, 0.31, 12.22], [12.17, 10.31, 8.19], [6.77, 3.09, 5.79], [7.99, 10.56, 1.51], [4.22, 10.03, 12.12], [6.65, 1.8, 11.28], [1.79, 10.19, 9.64], [9.4, 4.03, 2.7], [13.83, 3.57, 13.14]], "Ge": [[0.49, 2.05, 4.83], [13.19, 7.53, 3.53], [10.35, 8.91, 2.21], [13.22, 10.79, 2.0], [12.47, 0.75, 7.5], [3.38, 3.56, 6.34], [13.49, 0.21, 1.82], [10.43, 0.46, 10.57]], "S": [[13.34, 8.91, 11.82], [4.9, 13.2, 10.62], [10.76, 9.76, 9.91], [3.98, 9.74, 9.88], [3.62, 0.8, 10.23], [5.89, 9.22, 3.63], [12.09, 13.03, 11.1], [0.82, 11.5, 0.49], [2.24, 3.41, 8.29], [7.7, 7.17, 6.25], [6.48, 10.14, 12.1], [6.96, 8.2, 11.52], [6.42, 4.34, 0.97], [9.22, 11.87, 0.03], [1.91, 2.59, 13.86], [4.81, 2.53, 10.14], [5.73, 1.39, 13.37], [0.26, 13.78, 8.65], [0.81, 5.38, 12.15], [0.03, 9.62, 3.74], [9.76, 1.9, 12.18], [9.11, 4.5, 7.43], [7.86, 2.98, 1.38], [1.92, 9.32, 7.52], [1.2, 0.0, 5.16], [1.55, 11.06, 6.48], [3.28, 4.07, 13.4], [4.06, 7.76, 12.6], [6.52, 8.48, 7.28], [6.4, 13.43, 13.65], [6.06, 12.61, 4.45], [1.15, 8.38, 10.88], [2.66, 4.6, 11.55], [6.0, 7.28, 13.06], [3.07, 12.29, 7.22], [4.87, 1.89, 6.23], [9.19, 5.32, 12.94], [4.94, 4.09, 2.41], [8.55, 0.88, 3.93], [11.89, 9.57, 0.74], [4.46, 5.55, 6.31], [7.17, 10.35, 6.67], [12.31, 0.81, 0.05], [0.24, 6.32, 1.89], [10.99, 7.21, 3.49], [11.76, 8.15, 10.72], [7.3, 3.59, 7.95], [10.78, 1.62, 8.7], [13.57, 2.35, 11.23], [13.89, 6.82, 5.55], [12.96, 2.66, 6.42], [9.4, 10.56, 3.33], [8.63, 8.42, 0.93], [2.01, 3.66, 4.58], [4.56, 11.54, 1.74], [12.17, 7.08, 6.71], [10.21, 1.97, 3.43], [1.56, 13.21, 1.38], [11.38, 8.95, 6.51], [13.54, 2.2, 2.8], [12.31, 12.61, 2.92], [4.93, 6.11, 3.04], [4.35, 12.88, 3.3], [4.15, 9.71, 2.6], [8.96, 6.48, 7.8], [11.66, 13.06, 6.15], [3.06, 6.73, 3.42], [2.86, 6.61, 8.92], [8.18, 1.31, 5.9], [7.7, 13.61, 8.82], [1.36, 5.22, 8.23], [7.16, 4.01, 11.23], [5.97, 12.56, 8.94], [2.02, 7.29, 1.66], [8.29, 13.52, 0.74], [4.58, 5.72, 8.37], [11.19, 4.06, 1.26], [10.92, 5.71, 0.04], [10.69, 11.94, 7.57], [8.85, 12.79, 10.39]]}}, "density": {"method": "The volume that VASP's r²SCAN+rVV10 gave after the learned potential's quench.", "known_error": "It was about 4% under the measured density in 32 chalcogenide glasses and films.", "g_per_cm3": 2.49}, "thermal_conductivity": {"method": "Calculated by the harmonic theory of Allen and Feldman, in r²SCAN+rVV10 without spin, by our plane-wave PAW DFT code. That relaxed the cell's atoms again at its volume, to 0.003 eV/Å, and found its force constants by perturbation theory, at 300 eV and Γ. They were interpolated to 4×4×4 wavevectors, with the long-ranged forces of the Born charges. A mode's diffusivity sums its couplings to the others by the heat flux, and we gave that sum's delta function a Gaussian's standard deviation of 0.61 meV, which is four spacings of the lower half of the modes. The modes have Bose–Einstein statistics, and the structure is frozen at every temperature. Anharmonicity, the long free paths of sound waves, any electrons' heat and a film's interfaces are left out.", "known_error": "It usually reads low, and it failed its check on changes. For about 35 chalcogenide glasses and films at room temperature, it gave a median of about 0.75 of the measured value, and 0.6 to 1.15 for eight in ten. Most bulk selenides read about 0.7, as did Ge₂Sb₂Te₅, the best-measured film, while one laboratory's films and two Te-rich glasses mostly read high. It followed the changes among bulk Ge–Ga–Se glasses, but among like tellurides it did worse than assuming none. Other temperatures are unchecked, and many such glasses soften or crystallise below 600 K.", "at_300_k_w_per_m_k": 0.147, "along_x_y_and_z_at_300_k_w_per_m_k": [0.143, 0.141, 0.156], "by_temperature_w_per_m_k": {"100 K": 0.125, "150 K": 0.136, "200 K": 0.142, "250 K": 0.145, "300 K": 0.147, "400 K": 0.149, "500 K": 0.15, "600 K": 0.15}}, "dielectric_response": {"method": "Perturbation theory in r²SCAN+rVV10 by our DFT code, on one shifted k-point, with the ions' part from the harmonic modes at Γ. One soft mode can dominate that part in a cell.", "known_error": "These weren't checked against measurements, and defect levels in a quenched cell's gap can inflate them. In 99 chalcogenide cells the electronic constant was a median 6% above that of a method in VASP, and the static one 9%.", "electronic_dielectric_constant": 4.84, "static_dielectric_constant": 5.88, "mean_born_charges_e": {"As": 1.52, "Ge": 2.59, "S": -0.49}}, "run_times": ["r²SCAN+rVV10 relaxation, perturbation theory with a field and Allen–Feldman sums in our DFT code (100 atoms): 499 s on 16 vCPUs (AMD EPYC)."]}